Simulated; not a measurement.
{"formula": "Ba3Sb2O", "space_group": "Pbam", "property": "point defect", "of": {"defect": "Sb vacancy", "site": ["Sb", "4h", 0.1121, 0.9785, 0.5]}, "method": {"name": "HSE06 supercell at one k-point, with the atoms held where r²SCAN+rVV10 left them after a search in PBEsol, and corrected for its size", "program": "VASP 6.6.1, with our DFT code for the band gap and the permittivities, and pydefect 0.10.1 for the correction"}, "notes": ["Charges from +3 to −1 were calculated, in a supercell of 48 atoms whose images lie 10.2 Å apart. There, at one mean-value k-point, away from Γ, VASP relaxed 14 defect structures with PBEsol, and then, with r²SCAN+rVV10, the best at each charge that the defect held. A relaxation stops, often at its first step in the second functional, once it is predicted to gain under 4 meV more in the first or 8 meV in the second, and that gain is counted. One that runs out of steps may have up to 50 meV left. The size correction (after Kumagai and Oba) uses a static permittivity of 15.3 to 17.3 by axis. Of two sites it is on the one that is lowest at a charge of +1, by 0.31 eV in PBEsol. Its other charges were started only there, and on another site its levels may differ.", "The remaining notes are on the crystal's structure and ground state.", "Without spin–orbit coupling, a narrow gap in r²SCAN+rVV10 of a compound of Sb, Te, Hg or Tl can be too wide as well as too narrow."], "structure": {"cell": {"a": 12.45, "b": 12.689, "c": 5.087}, "sites": [["Ba", "4g", 0.0289, 0.1734, 0], ["Ba", "4g", 0.1812, 0.5157, 0], ["Ba", "4h", 0.2445, 0.7391, 0.5], ["Sb", "4h", 0.0121, 0.3879, 0.5], ["Sb", "4h", 0.1121, 0.9785, 0.5], ["O", "4g", 0.2299, 0.1942, 0]], "relaxed_in": "r²SCAN+rVV10", "starting_structure": "a measured one from the Crystallography Open Database"}, "values": {"host_band_gap_eV": 0.95, "stable_charges": [1, 0], "further_charges_may_be_stable": true, "transition_levels": [{"charges": "+1/0", "above_valence_band_eV": 0.85, "below_conduction_band_eV": 0.11}]}, "ground_state": {"method": "r²SCAN+rVV10", "program": "our DFT code", "energy_above_hull_meV_per_atom": 0, "magnetic_order": "none"}, "notes_on_the_results": {"notes": ["VASP then ran HSE06 on two of the defect's structures and on the perfect cell, with the atoms held. Those are the states that were stable in r²SCAN or might become so, and the hybrid hasn't tested any other charge. The valence-band top is the perfect cell's highest level, moved by r²SCAN's step from its k-point to the true top, and the gap of 1.0 eV is HSE06's by our DFT code. These values leave out spin–orbit coupling, which narrows the ground state's gap by 0.05 eV.", "As the Fermi level rises through the gap, the defect's charge goes from +1 to 0. (+1/0) lies 0.85 eV above the valence-band top and 0.11 eV below the conduction-band bottom. No negative state was found to be stable in the gap (but no starting structure put a second electron into the first one's distortion).", "Counting from the valence-band top, the study from r²SCAN+rVV10's energies, in the same gap, has (+1/0) at 0.71 eV. That study's energy at a charge of 0 isn't plain r²SCAN's, whose self-interaction tends to spread a carrier. The trapped electron's energy is taken from its orbital, as calculated in the same structure without that carrier. Not all of that study's levels are settled.", "At a charge of +1, its nearest Sb (at first 2.84 Å away) moves about 0.7 Å inwards, and its nearest Ba (at first 3.46 Å away) moves about 0.25 Å inwards. At a charge of 0, with one unpaired electron and 60% of the atoms' spin on two Sb, its nearest Sb (at first 2.84 Å away) moves about 0.85 Å inwards, and its nearest Ba (at first 3.46 Å away) moves about 0.3 Å inwards."], "on_the_method": {"known_error": "This sort of defect wasn't checked systematically, but donors' levels deeper than 0.1 eV were 0.3 eV from measured ones on average, and anion vacancies' 0.5 eV."}}, "run_times": {"this_property": ["Our DFT code, r²SCAN single point (24 atoms, 12 k-points): 23 s on 4 vCPUs (AMD EPYC).", "Our DFT code, r²SCAN single point (24 atoms, 72 k-points): 17 s on 16 vCPUs (AMD EPYC).", "Our DFT code, r²SCAN single point with band energies, 4 runs (24 atoms, 32 k-points): from 22 s (bands at 34 k-points) to 46 s (bands at 67 k-points) on 16 vCPUs (AMD EPYC), summing to 1.9 min.", "Our DFT code, HSE06 single point with band energies (24 atoms, 8 k-points, bands at 4 k-points): 3.8 min on 32 vCPUs (AMD EPYC).", "Our DFT code, r²SCAN single point with band energies (24 atoms, 32 k-points, bands at 4 k-points): 16 s on 16 vCPUs (AMD EPYC).", "Our DFT code, r²SCAN DFPT Γ-point phonons, permittivity and Born charges with their ground state (24 atoms, 72 k-points, further k-points of its own for the field's response): 7.5 min on 16 vCPUs (AMD EPYC).", "pydefect, finite-size charge corrections, 23 runs: 2 to 5 s each on 4 vCPUs, summing to 64 s.", "Its runs, timed or not, include those on the perfect crystal, and the semilocal search for the defect's structures."]}}